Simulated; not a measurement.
{"formula": "Ag2Mn3Cl8", "space_group": "R-3m", "property": "band gap", "method": {"name": "HSE06, without phonons or spin–orbit coupling", "program": "dft"}, "notes": ["Whether the gap is direct is judged in the zone of the magnetic cell, which is twice as large as the crystal's primitive cell and folds its bands.", "Excitations within a partly filled d shell can absorb light far below this gap.", "The remaining notes are on the crystal's structure and ground state.", "r²SCAN+U can choose the wrong magnetic order, or give one to a crystal that really has none."], "structure": {"cell": {"a": 7.419, "c": 19.314}, "sites": [["Ag", "6c", 0, 0, 0.342], ["Mn", "9d", 0.5, 0, 0.5], ["Cl", "6c", 0, 0, 0.0946], ["Cl", "18h", 0.1596, 0.8404, 0.2415]], "relaxed_in": "r²SCAN+U (U = 1.7 eV on Mn)", "starting_structure": "a calculated one, made by putting other elements into a structure from the Materials Project or the Crystallography Open Database and relaxing it with the learned potential PET-OMat"}, "values": {"band_gap_eV": 4.33, "gap_type": "direct", "least_direct_gap_eV": 4.33, "sizes_of_the_largest_moments_within_atomic_spheres_μB": {"Mn": 4.51}}, "ground_state": {"method": "r²SCAN+U", "program": "dft", "energy_above_hull_meV_per_atom": 10, "band_gap_eV": 3.45, "magnetic_order": "antiferromagnetic"}, "notes_on_the_results": {"on_the_method": {"known_error": "We have no test on such salts of divalent manganese, and in our tests on ten ionic halides without moments, to which it gave 4 to 6 eV, HSE06 was 1.1 to 2.6 eV narrower than the measured band gap."}}, "run_times": {"this_property": ["HSE06 single point with band energies (26 atoms, 16 k-points, bands at 2 k-points, spin-polarised): 65 s on 32 vCPUs (Intel Xeon)."]}}